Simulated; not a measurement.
{"formula": "BaBe2Si2O7", "space_group": "Pnma", "property": "relaxed structure and formation energy", "method": {"name": "r²SCAN", "program": "dft", "known_error": "On oxides and halides in our tests, it missed measured formation enthalpies by 0.07 eV per atom and volumes by 1% on average. Its competing phases and elements may have used any of our builds. Put on one zero, their energies agreed within 0.13 meV per atom in nine of ten, but about one magnetic run in fifty ended in another state."}, "notes": ["A learned potential took the relaxation's first steps, and DFT finished it. No distortion of lower symmetry was looked for, except any that an order of spins or orbitals brings, so the crystal may be unstable against one.", "The hull is built from a list of measured and predicted phases of these elements, in the same method. Most of those were relaxed by a learned potential and then loosely by DFT, which in a few left the potential's cell as it was.", "A label such as O1 counts that element's sites, in the structure's order.", "The formation energy is relative to bcc Ba, hcp Be, diamond Si and O₂ molecules.", "The gap in r²SCAN is typically 20 to 30% too narrow, by our tests."], "structure": {"cell": {"a": 9.812, "b": 11.677, "c": 4.676}, "sites": [["Ba", "4c", 0.1517, 0.25, 0.2492], ["Be", "8d", 0.1627, 0.0007, 0.7013], ["Si", "8d", 0.0884, 0.6217, 0.199], ["O", "4c", 0.3548, 0.25, 0.7937], ["O", "8d", 0.0702, 0.1143, 0.7172], ["O", "8d", 0.108, 0.6126, 0.857], ["O", "8d", 0.1878, 0.5292, 0.3571]], "relaxed_in": "r²SCAN", "before_relaxation": {"source": "a measured one from the Crystallography Open Database", "space_group": "Pnma", "cell": {"a": 9.82, "b": 11.67, "c": 4.69}, "sites": [["Ba", "4c", 0.1516, 0.25, 0.247], ["Be", "8d", 0.161, 0.002, 0.703], ["Si", "8d", 0.0885, 0.6221, 0.1995], ["O", "4c", 0.3546, 0.25, 0.7958], ["O", "8d", 0.0709, 0.1154, 0.7175], ["O", "8d", 0.1072, 0.6132, 0.8592], ["O", "8d", 0.1874, 0.5288, 0.3558]]}}, "values": {"formation_energy_eV_per_atom": -3.157, "energy_above_hull_meV_per_atom": 0, "cohesive_energy_eV_per_atom": 6.39, "band_gap_eV": 6.58, "gap_is_direct": false, "least_direct_gap_eV": 6.59, "density_g_per_cm3": 4.01, "volume_Å3_per_atom": 11.16, "magnetic_order": "none", "dimensions_of_bonding": 3, "is_polar": false, "nearest_neighbours_Å": {"Be–O": 1.6, "Si–O": 1.61, "Ba–O": 2.82}, "neighbours": {"Ba": "12 O at 2.82 to 3.32 Å [3 more O at 3.53 to 3.61 Å]", "Be": "4 O (1 at 1.60, 1 at 1.61 and 2 at 1.67 Å) [BeO₄ tetrahedron, angles 105 to 118°]", "Si": "4 O (2 at 1.61, 1 at 1.63 and 1 at 1.66 Å) [SiO₄ tetrahedron, angles 106 to 116°]", "O1": "2 Si at 1.66 Å (129° apart) and 2 Ba at 2.92 and 3.23 Å", "O2 and O3": "1 Si at 1.61 Å, 1 Be at 1.60 to 1.61 Å and 2 Ba at 2.82 to 3.06 Å", "O4": "1 Si at 1.63 Å, 2 Be at 1.67 Å and 1 Ba at 3.32 Å"}, "shortest_distances_of_other_pairs_Å": {"Be–Si": 2.82, "Be–Be": 2.9, "Si–Si": 3.0, "Ba–Be": 3.45, "Ba–Si": 3.49}, "lowest_mixture_of_other_formulas": [{"formula": "Be2SiO4", "space_group": "R-3", "share_of_atoms": 0.389, "formation_energy_eV_per_atom": -3.012, "structure_is_from": "the Materials Project"}, {"formula": "BaBeSiO4", "space_group": "P6_3", "share_of_atoms": 0.389, "formation_energy_eV_per_atom": -3.191, "structure_is_from": "our own calculations"}, {"formula": "BaSi2O5", "space_group": "Pnma", "share_of_atoms": 0.222, "formation_energy_eV_per_atom": -3.175, "structure_is_from": "the Materials Project"}], "energy_above_that_mixture_meV_per_atom": -39}, "measured": ["Measured at an unlisted temperature: a = 9.820 Å, b = 11.670 Å and c = 4.690 Å (Robinson and Fang, American Mineralogist 62, 167, 1977; COD 9000549). The relaxed volume is 0.3% smaller. In the measured cell, the relaxed fractional coordinates put every atom within 0.03 Å of its measured place.", "Measured on BaBe2Si2O7 (barylite, orthorhombic): density 4.07 g/cm³.", "Measured on BaBe2Si2O7 (barylite, Pna21): density 4.038 g/cm³ (calculated from X-ray cell).", "Measured: volume 11.20 Å³/atom (diffraction)."], "notes_on_the_results": {"notes": ["Through its 12 O, Ba shares faces with 2 Ba, edges with 2 Ba, 4 Be and 4 Si, and corners with 4 Be and 6 Si. Through its 4 O, Be shares edges with 2 Ba, and corners with 2 Ba, 2 Be (Be–O–Be 121°) and 4 Si. Through its 4 O, Si shares edges with 2 Ba, and corners with 3 Ba, 4 Be and 1 Si (Si–O–Si 129°).", "Another structure of this formula, a measured one (COD 2236697) in space group Pmn2_1, is level with the crystal, and has nearly the same volume.", "The relaxed crystal is itself among the listed phases, one from the Materials Project, and the Materials Project or the COD lists a sample in its space group.", "No moments survive from a start with parallel spins.", "The band gap is indirect, from a point near k = (0, 0, 0.22) to Γ. At their nearest, the two edges' k-points lie 0.30 Å⁻¹ apart. The least direct gap lies at Γ. Here k is in the reciprocal axes of the conventional cell."]}, "run_times": {"relaxation_and_ground_state": ["The learned potential PET-MAD, first guess at the structure, which DFT may not use (48 atoms): 15 s on 4 vCPUs (Intel Xeon).", "r²SCAN single point, 2 runs (48 atoms): 12 s (16 k-points, spin-polarised) and 18 s (72 k-points) on 16 vCPUs (AMD EPYC).", "r²SCAN relaxation (48 atoms, 16 k-points, 4 steps): 11 s on 16 vCPUs (AMD EPYC).", "r²SCAN single point with band energies, 2 runs (48 atoms, 16 k-points): 13 s (bands at 11 k-points) and 28 s (bands at 59 k-points) on 16 vCPUs (AMD EPYC).", "Together these used 23 vCPU-minutes."]}}